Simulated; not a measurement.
{"formula": "Mg2ZrO4", "space_group": "C2/m", "property": "elastic stiffness", "method": {"name": "r²SCAN, from the stresses under strains of about 1% with the atoms relaxed, at 0 K", "program": "dft", "known_error": "In our tests of r²SCAN on semiconductors and insulators without moments, the bulk modulus was typically 6% from the measured one (167 crystals), and the shear modulus 4%, mostly too high (57)."}, "notes": ["The constants are the independent ones, in Voigt's notation, with x along a and y in the plane of a and b.", "The first three moduli are a polycrystal's, as Hill's means of Reuss's and Voigt's bounds, and they give the sound speeds and the Debye temperature. The hydrostatic bulk modulus is a single crystal's, in the limit of zero pressure. The minimum conductivity is Cahill's estimate of what vibrations alone would carry in the same solid fully disordered, at high temperature, and isn't the crystal's.", "An elastically stable crystal can still have unstable vibrations.", "The remaining notes are on the crystal's structure and ground state.", "The gap in r²SCAN is typically 20 to 30% too narrow, by our tests."], "values": {"bulk_modulus_GPa": 140, "shear_modulus_GPa": 63.1, "young_modulus_GPa": 165, "poisson_ratio": 0.3, "elastically_stable": true, "elastic_constants_GPa": {"C11": 186, "C12": 83.5, "C13": 110, "C22": 266, "C23": 97.1, "C33": 253, "C44": 75.0, "C55": 82.6, "C66": 52.3, "C15": 12.1, "C25": 3.2, "C35": 17.7, "C46": 33.0}, "density_g_per_cm3": 3.75, "hydrostatic_bulk_modulus_GPa": 138, "bulk_modulus_bounds_GPa": [138, 143], "shear_modulus_bounds_GPa": [56.6, 69.6], "universal_anisotropy_index": 1.2, "bulk_over_shear_modulus": 2.22, "young_moduli_along_x_y_z_GPa": [130, 216, 177], "linear_compressibilities_along_x_y_z_per_TPa": [3.51, 2.05, 1.7], "longitudinal_sound_speed_km_per_s": 7.74, "transverse_sound_speed_km_per_s": 4.1, "mean_sound_speed_km_per_s": 4.59, "debye_temperature_K": 582, "minimum_lattice_thermal_conductivity_W_per_m_K": 1.6}, "structure": {"cell": {"a": 10.951, "b": 3.334, "c": 5.15, "beta": 106.15}, "sites": [["Mg", "4i", 0.3546, 0, 0.4812], ["Zr", "2a", 0, 0, 0], ["O", "4i", 0.1634, 0, 0.3231], ["O", "4i", 0.4485, 0, 0.2081]], "relaxed_in": "r²SCAN", "starting_structure": "a calculated one from the Alexandria database"}, "ground_state": {"method": "r²SCAN", "program": "dft", "energy_above_hull_meV_per_atom": 97, "magnetic_order": "none"}, "run_times": {"this_property": ["r²SCAN relaxation in a fixed cell for the elastic constants, 7 runs (7 atoms, 225 k-points): from 6 s (1 step) to 25 s (4 steps) on 4 vCPUs, summing to 83 s.", "r²SCAN relaxation in a fixed cell for the elastic constants, 2 runs (7 atoms, 225 k-points, 4 steps): 11 s each on 16 vCPUs (Intel Xeon).", "Together these used 11 vCPU-minutes."]}}